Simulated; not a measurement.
{"material": "Sb₂Te₃ on MgPSe₃", "family": "stacked monolayers of unlike semiconductors", "design": {"first": "MgPSe3", "second": "Sb2Te3"}, "what": "The band offsets of one monolayer on another. The barrier for an electron is the second sheet's conduction edge less the first's, and for a hole the first's valence edge less the second's. Where a sheet's two faces are of different elements, the one named last faces the other sheet. A polar sheet's free structure may be given either way up. No sheet's stability was tested. Structures are Cartesian, in Å.", "method": "Each free sheet is relaxed in r²SCAN+rVV10 within its structure type, after a rough relaxation in PBEsol. Its band edges against the vacuum are HSE06's, with r²SCAN's shift by spin–orbit coupling. A slightly strained common cell, relaxed in r²SCAN+rVV10, adds the dipole that joining makes. It stands for a twisted or incommensurate stack, on which the spacing and binding depend. The sheets' mixing of states and screening of each other are left out, as are excitons, and an alloy is one ordered cell. All is in VASP, without spin polarisation.", "check_against_measurements": {"summary": "No barrier for electrons was scored against a measurement in this family. Five between dichalcogenides of Mo, W or Pt were missed by 0.07 eV on average (Baranowski 2017, Li 2021, Catanzaro 2023, Zhao 2024, Zhang 2025). The one that was found for another sheet, from MoS₂ into BN, is converted from two measurements for holes that disagree (Xing 2020, Huberich 2026), and the calculation is 1.3 eV under their mean. The barrier for holes failed its check, mostly through doubtful measurements that it missed by up to 2.8 eV, as from WSe₂ into SnS₂ (Zribi 2019). It was 0.4 to 0.5 eV too small into BN from three dichalcogenides (Ulstrup 2019, Sushko 2020, Magorrian 2022), and 0.4 too large from MoSe₂ into PbI₂ (Xiao 2020). From WS₂ into GaS it is 0.97 eV, against 0.58 for stoichiometric GaS and 0.92 for a sulphur-poor film (Lu 2021). The least change below is a guess from those misses. No binding energy was checked.", "properties": {"barrier for electrons": {"bar": "unchecked", "least_change_taken_as_resolved": "0.6 eV"}}, "failed": {"barrier for holes": "an error in a change of 1.12 eV, against a bar of 0.35 and 1.07 for predicting no change, mostly through three doubtful measurements among nine"}}, "first": {"name": "MgPSe3", "formula": "MgPSe3", "structure_type": "a honeycomb of cations around pairs of P, like FePS₃", "edges_against_the_facing_vacuum_eV": {"r2SCAN": {"valence": -6.243, "conduction": -3.747}, "HSE06": {"valence": -6.587, "conduction": -3.539}, "HSE06_with_spin_orbit_shift": {"valence": -6.573, "conduction": -3.535}}, "edges_in_this_cell's_zone": ["K", "K"], "gap_eV": 3.039, "least_direct_gap_eV": 3.039, "vacuum_rise_from_far_to_facing_side_eV": -0.0, "before_relaxing": {"symbols": ["Mg", "Mg", "Se", "Se", "Se", "Se", "Se", "Se", "P", "P"], "cell": [[6.404, 0.0, 0.0], [-3.202, 5.546027, 0.0], [0.0, 0.0, 17.430287]], "positions": [[0.0, 0.0, 8.74005], [3.202, 1.848676, 8.690238], [1.034246, 1.860877, 7.0], [-1.07331, 1.883431, 10.430287], [-2.107556, 3.719905, 7.0], [-1.034246, 5.533825, 10.430287], [1.07331, 5.511272, 7.0], [2.107556, 3.674797, 10.430287], [0.0, 3.697351, 7.608513], [0.0, 3.697351, 9.821775]]}, "relaxed": {"symbols": ["Mg", "Mg", "Se", "Se", "Se", "Se", "Se", "Se", "P", "P"], "cell": [[6.390194, -0.0, 0.0], [-3.195097, 5.53407, 0.0], [0.0, 0.0, 17.432024]], "positions": [[0.0, 0.0, 8.762135], [3.195097, 1.84469, 8.66989], [1.029954, 1.853547, 7.0], [5.315292, 1.879497, 10.432025], [-2.104855, 3.715331, 7.0], [2.165143, -0.008857, 10.432025], [1.074901, 5.499263, 7.0], [2.104855, 3.663429, 10.432025], [0.0, 3.68938, 7.608555], [0.0, 3.68938, 9.82347]]}}, "second": {"name": "Sb2Te3", "formula": "Sb2Te3", "structure_type": "five planes, like Bi₂Te₃", "edges_against_the_facing_vacuum_eV": {"r2SCAN": {"valence": -5.108, "conduction": -4.169}, "HSE06": {"valence": -5.252, "conduction": -4.156}, "HSE06_with_spin_orbit_shift": {"valence": -5.186, "conduction": -4.468}}, "edges_in_this_cell's_zone": ["0.35 Å⁻¹ from Γ", "Γ"], "gap_eV": 0.718, "least_direct_gap_eV": 0.953, "vacuum_rise_from_far_to_facing_side_eV": 0.0, "before_relaxing": {"symbols": ["Te", "Sb", "Te", "Sb", "Te"], "cell": [[4.245, 0.0, 0.0], [-2.1225, 3.676278, 0.0], [0.0, 0.0, 19.66]], "positions": [[0.0, 0.0, 7.0], [0.0, 2.450852, 8.415], [2.1225, 1.225426, 9.83], [0.0, 0.0, 11.245], [0.0, 2.450852, 12.66]]}, "relaxed": {"symbols": ["Te", "Sb", "Te", "Sb", "Te"], "cell": [[4.262789, 0.0, 0.0], [-2.131394, 3.691684, 0.0], [0.0, 0.0, 21.381159]], "positions": [[0.0, 0.0, 7.0], [0.0, 2.461122, 8.701821], [2.131394, 1.230561, 10.690579], [-0.0, 0.0, 12.679337], [0.0, 2.461122, 14.381159]]}}, "alignment": "type I, with both carriers lowest in Sb₂Te₃", "barriers_from_first_into_second_eV": {"electron": -0.886, "hole": -1.435}, "stack": {"principal_strains": [[0.0003, 0.0003], [-0.0003, -0.0003]], "spacing_A": 3.665, "rigid_binding_meV_per_A2": 12.82, "rise_of_second_sheet_by_the_dipole_eV": 0.047, "before_relaxing": {"symbols": ["Mg", "Mg", "Se", "Se", "Se", "Se", "Se", "Se", "P", "P", "Mg", "Mg", "Se", "Se", "Se", "Se", "Se", "Se", "P", "P", "Mg", "Mg", "Se", "Se", "Se", "Se", "Se", "Se", "P", "P", "Mg", "Mg", "Se", "Se", "Se", "Se", "Se", "Se", "P", "P", "Te", "Sb", "Te", "Sb", "Te", "Te", "Sb", "Te", "Sb", "Te", "Te", "Sb", "Te", "Sb", "Te", "Te", "Sb", "Te", "Sb", "Te", "Te", "Sb", "Te", "Sb", "Te", "Te", "Sb", "Te", "Sb", "Te", "Te", "Sb", "Te", "Sb", "Te", "Te", "Sb", "Te", "Sb", "Te", "Te", "Sb", "Te", "Sb", "Te"], "cell": [[12.784378, 0.0, 0.0], [-6.39219, 11.071596, 0.0], [0.0, 0.0, 28.242184]], "positions": [[0.0, 0.0, 8.762135], [3.196094, 1.845266, 8.66989], [1.030275, 1.854126, 7.0], [5.316951, 1.880084, 10.432025], [-2.105512, 3.716491, 7.0], [-4.226371, 11.062737, 10.432025], [1.075236, 5.50098, 7.0], [2.105512, 3.664573, 10.432025], [-0.0, 3.690532, 7.608555], [-0.0, 3.690532, 9.82347], [-3.196095, 5.535798, 8.762135], [-1e-06, 7.381064, 8.66989], [-2.16582, 7.389924, 7.0], [2.120856, 7.415882, 10.432025], [-5.301608, 9.252289, 7.0], [-1.030276, 5.526938, 10.432025], [-2.120859, 11.036779, 7.0], [-1.090583, 9.200371, 10.432025], [-3.196095, 9.22633, 7.608555], [-3.196095, 9.22633, 9.82347], [6.392189, 0.0, 8.762135], [9.588284, 1.845266, 8.66989], [7.422465, 1.854126, 7.0], [-1.075238, 1.880084, 10.432025], [4.286677, 3.716491, 7.0], [2.165818, 11.062737, 10.432025], [7.467425, 5.50098, 7.0], [8.497701, 3.664573, 10.432025], [6.392189, 3.690532, 7.608555], [6.392189, 3.690532, 9.82347], [3.196094, 5.535798, 8.762135], [6.392189, 7.381064, 8.66989], [4.22637, 7.389924, 7.0], [-4.271333, 7.415882, 10.432025], [1.090582, 9.252289, 7.0], [5.361913, 5.526938, 10.432025], [4.27133, 11.036779, 7.0], [5.301606, 9.200371, 10.432025], [3.196094, 9.22633, 7.608555], [3.196094, 9.22633, 9.82347], [-3.95146, 7.551064, 21.242184], [-1.820731, 6.320887, 19.540363], [8.832919, 5.09071, 17.551605], [-3.95146, 7.551064, 15.562847], [-1.820731, 6.320887, 13.861025], [0.309999, 7.551064, 21.242184], [2.440729, 6.320887, 19.540363], [0.31, 5.09071, 17.551605], [0.309999, 7.551064, 15.562847], [2.440729, 6.320887, 13.861025], [4.571459, 7.551064, 21.242184], [6.702188, 6.320887, 19.540363], [4.571459, 5.09071, 17.551605], [4.571459, 7.551064, 15.562847], [6.702188, 6.320887, 13.861025], [-1.82073, 3.860532, 21.242184], [0.309999, 2.630355, 19.540363], [10.963649, 1.400178, 17.551605], [-1.82073, 3.860532, 15.562847], [0.309999, 2.630355, 13.861025], [2.440729, 3.860532, 21.242184], [4.571459, 2.630355, 19.540363], [2.44073, 1.400178, 17.551605], [2.440729, 3.860532, 15.562847], [4.571459, 2.630355, 13.861025], [6.702189, 3.860532, 21.242184], [8.832918, 2.630355, 19.540363], [6.702189, 1.400178, 17.551605], [6.702189, 3.860532, 15.562847], [8.832918, 2.630355, 13.861025], [0.31, 0.17, 21.242184], [-3.951461, 10.01142, 19.540363], [6.702188, 8.781242, 17.551605], [0.31, 0.17, 15.562847], [-3.951461, 10.01142, 13.861025], [4.571459, 0.17, 21.242184], [0.309999, 10.01142, 19.540363], [-1.82073, 8.781242, 17.551605], [4.571459, 0.17, 15.562847], [0.309999, 10.01142, 13.861025], [8.832919, 0.17, 21.242184], [4.571458, 10.01142, 19.540363], [2.440729, 8.781242, 17.551605], [8.832919, 0.17, 15.562847], [4.571458, 10.01142, 13.861025]]}, "relaxed": {"symbols": ["Mg", "Mg", "Se", "Se", "Se", "Se", "Se", "Se", "P", "P", "Mg", "Mg", "Se", "Se", "Se", "Se", "Se", "Se", "P", "P", "Mg", "Mg", "Se", "Se", "Se", "Se", "Se", "Se", "P", "P", "Mg", "Mg", "Se", "Se", "Se", "Se", "Se", "Se", "P", "P", "Te", "Sb", "Te", "Sb", "Te", "Te", "Sb", "Te", "Sb", "Te", "Te", "Sb", "Te", "Sb", "Te", "Te", "Sb", "Te", "Sb", "Te", "Te", "Sb", "Te", "Sb", "Te", "Te", "Sb", "Te", "Sb", "Te", "Te", "Sb", "Te", "Sb", "Te", "Te", "Sb", "Te", "Sb", "Te", "Te", "Sb", "Te", "Sb", "Te"], "cell": [[12.784378, 0.0, 0.0], [-6.39219, 11.071596, 0.0], [0.0, 0.0, 28.485536]], "positions": [[0.000804, 0.002015, 8.756402], [3.196016, 1.845058, 8.687025], [1.032048, 1.854494, 7.0], [5.323713, 1.874164, 10.42705], [-2.105299, 3.715237, 7.002035], [-4.227503, 11.069901, 10.425385], [1.073629, 5.501391, 7.002552], [2.106687, 3.665355, 10.442386], [0.000594, 3.688747, 7.607385], [0.001555, 3.687707, 9.822978], [-3.195927, 5.538087, 8.757496], [0.000169, 7.381009, 8.687482], [-2.164574, 7.390766, 7.002706], [2.11953, 7.421504, 10.435031], [-5.301824, 9.250066, 7.000769], [-1.026312, 5.522729, 10.437118], [-2.121743, 11.036934, 7.001237], [-1.094681, 9.199391, 10.44339], [-3.197024, 9.227025, 7.60755], [-3.197232, 9.226491, 9.82339], [6.393614, 0.001289, 8.758165], [9.589149, 1.844671, 8.686956], [7.424681, 1.855169, 7.001348], [-1.080719, 1.87853, 10.435588], [4.28599, 3.714378, 7.000943], [2.168991, 11.063541, 10.443586], [7.465492, 5.502446, 7.001383], [8.495658, 3.671389, 10.430585], [6.39141, 3.69073, 7.606411], [6.390989, 3.691093, 9.820095], [3.196752, 5.535952, 8.75839], [6.392548, 7.380853, 8.686863], [4.226949, 7.390346, 7.001522], [-4.271293, 7.418048, 10.445691], [1.090472, 9.251081, 7.002374], [5.356689, 5.522947, 10.437403], [4.270095, 11.038093, 7.000341], [5.306042, 9.193178, 10.426085], [3.196824, 9.227343, 7.607022], [3.19675, 9.22832, 9.821958], [-3.951876, 7.55088, 21.485166], [-1.820158, 6.319829, 19.779632], [8.8327, 5.088709, 17.794513], [-3.950687, 7.551646, 15.805597], [-1.827781, 6.327786, 14.100804], [0.310324, 7.550961, 21.484329], [2.439976, 6.321596, 19.780011], [0.308251, 5.091749, 17.794458], [0.3092, 7.551636, 15.809479], [2.441699, 6.31118, 14.101297], [4.571504, 7.552062, 21.484351], [6.702613, 6.320917, 19.780581], [4.572858, 5.091238, 17.792786], [4.571275, 7.550139, 15.810963], [6.708202, 6.324186, 14.097169], [-1.820676, 3.860239, 21.48445], [0.30998, 2.630708, 19.780657], [10.965151, 1.401043, 17.791485], [-1.820768, 3.859461, 15.810665], [0.315141, 2.633796, 14.099349], [2.440399, 3.860208, 21.485536], [4.571968, 2.629536, 19.780299], [2.44062, 1.398166, 17.793696], [2.441398, 3.86105, 15.805986], [4.563458, 2.636943, 14.103266], [6.702257, 3.860268, 21.484476], [8.832271, 2.63113, 19.780369], [6.700495, 1.401258, 17.794052], [6.701325, 3.861452, 15.811399], [8.835758, 2.620921, 14.102762], [0.309351, 0.169668, 21.484215], [-3.951787, 10.011224, 19.78032], [6.700186, 8.782279, 17.792924], [0.308504, 0.170559, 15.812529], [-3.949161, 10.000992, 14.104669], [4.571419, 0.170067, 21.484668], [0.309828, 10.011123, 19.780577], [-1.819332, 8.782209, 17.792986], [4.571678, 0.168146, 15.811397], [0.314455, 10.013314, 14.095848], [8.833426, 0.169589, 21.484829], [4.57117, 10.010841, 19.781176], [2.44098, 8.779322, 17.793564], [8.834425, 0.170123, 15.805603], [4.5639, 10.018369, 14.103476]]}}, "run_times": ["r²SCAN+rVV10 relaxation of a free sheet in VASP, on 5×5 k-points (10 atoms): 981 s on 16 vCPUs (AMD EPYC).", "r²SCAN and HSE06 bands of a free sheet in VASP, on 6×6 k-points (10 atoms): 376 s on 60 vCPUs (AMD EPYC).", "r²SCAN bands of a free sheet with spin–orbit coupling in VASP, on 6×6 k-points (10 atoms): 113 s on 60 vCPUs (AMD EPYC).", "r²SCAN+rVV10 relaxation of a free sheet in VASP, on 8×8 k-points (5 atoms): 645 s on 16 vCPUs (Intel Xeon).", "r²SCAN and HSE06 bands of a free sheet in VASP, on 12×12 k-points (5 atoms): 214 s on 16 vCPUs (Intel Xeon).", "r²SCAN bands of a free sheet with spin–orbit coupling in VASP, on 24×24 k-points (5 atoms): 425 s on 16 vCPUs (AMD EPYC).", "r²SCAN+rVV10 search for the stack's spacing in VASP, on 2×2 k-points (85 atoms): 7,055 s on 60 vCPUs (AMD EPYC).", "r²SCAN+rVV10 relaxation of the stack in VASP, on 2×2 k-points (85 atoms): 1,726 s on 60 vCPUs (AMD EPYC).", "r²SCAN+rVV10 energy and dipole of the stack in VASP, on 2×2 k-points (85 atoms): 1,113 s on 60 vCPUs (AMD EPYC).", "r²SCAN+rVV10 energy and dipole of the stack's lower sheet in VASP, on 2×2 k-points (40 atoms): 497 s on 60 vCPUs (AMD EPYC).", "r²SCAN+rVV10 energy and dipole of the stack's upper sheet in VASP, on 2×2 k-points (45 atoms): 364 s on 60 vCPUs (Intel Xeon)."]}